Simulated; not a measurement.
{"material": "WB₂ on CdTe(110)", "family": "metallic compounds on III–V and II–VI semiconductors", "design": {"semiconductor": "CdTe", "face": "(110)", "contact": "WB2"}, "name": "WB₂ on CdTe(110)", "semiconductor": "CdTe", "semiconductor_face": "(110)", "contact": "WB2", "contact_structure": "relaxed from COD 1510852", "contact_space_group": "P6_3/mmc", "spin": "none, so any magnetic order is left out", "terminating_element": null, "segregated_element": null, "method": "Periodic cells of alternating semiconductor and contact, each with two interfaces and its own orientation of the contact, which takes the strain. The learned potential PET-MAD chose each cell's endings and arrangement. Our DFT code then relaxed all but the semiconductor's middle in r²SCAN (PAW, 480 eV). A barrier joins r²SCAN's Fermi level to the bulk's HSE06 band edges through the electrostatic potential in that middle, with spin–orbit coupling in the valence edge. It and the interface energy are means of the cell's two interfaces. The interface energy is against the bulk semiconductor and the strained contact, whose strain energy is the learned potential's, at the chemical potentials given, which are in the middle of any range that is left free, and against the pure element for any added atoms. That with no reservoir has each cell at the potentials that favour it least, of those that the two crystals allow. A relaxation has settled once its forces are under 0.12 eV/Å and the next step promises under 0.03 eV, or once they are under 0.35 eV/Å and two steps have gained under 0.03 eV.", "check_against_measurements": {"summary": "This method failed its comparison with measurements on such contacts. Against 47 published barriers of cleanly laid contacts on III–V crystals, nearly all pure metals and two on an antimony-covered face, it was 0.30 eV off (root mean square), and 0.19 eV too low on average. The difference between two contacts on one crystal was 0.22 eV off, which is worse than the 0.17 eV of predicting none, though the difference between two semiconductors under one metal did beat that. These compounds, the ordered alloys and interface energies are unchecked. So these values are this method's, and aren't known to be a real contact's.", "properties": {}}, "notes": ["every interface is clean and at 0 K; the search lets the outer 3 to 4 Å of each crystal mix, which for a reactive metal can take up most or all of the contact, as that may be only 11 Å thick", "the search is short and can miss the lowest arrangement, and the barriers have no image lowering or band bending", "the k-mesh is shifted to leave out the zone's centre, so states at a band's very edge aren't sampled; a negative barrier means that the Fermi level lies in the band, and its size is rough", "VASP supplied the band edges' small steps from the k-mesh to the true extrema, and the spin–orbit shift", "the comparison with measurements above has no II–VI crystal; in a separate one, electron barriers on ZnS, ZnTe and CdTe were nearly 0.4 eV too low"], "electron_barrier_eV": 0.22, "hole_barrier_eV": 1.02, "hse06_band_gap_eV": 1.24, "interface_energy_J_per_m2": 1.92, "interface_energy_with_no_reservoir_J_per_m2": 2.21, "values_are": "means over the cells", "cells_without_a_result": 0, "barrier_standard_error_eV": 0.1, "barrier_standard_error_is": "from the 0.14 eV by which such a contact's cells usually scatter", "chemical_potentials_against_the_elements_eV": {"Cd": -0.57, "Te": -0.57, "W": -0.5, "B": -0.25}, "cells": [{"contact_face": "(0001)", "contact_strains_percent": [6.2, -0.4], "area_angstrom2": 91.3, "formula": "B110Cd33Te34W50", "electron_barrier_eV": 0.18, "hole_barrier_eV": 1.06, "interface_energy_J_per_m2": 1.89, "k_mesh": [4, 2, 1], "largest_force_eV_per_angstrom": 0.078, "relaxation_settled": true, "thickest_mixed_layer_angstrom": 0.0, "contact_atoms": 160, "contact_atoms_over_3.6_angstrom_from_the_semiconductors": 121, "structure_from_the_learned_potential": {"lattice_angstrom": [[4.639, 6.561, 0.0], [-9.278, 6.561, 0.0], [-3.034, -2.647, 42.909]], "species": ["W", "W", "W", "W", "W", "W", "W", "W", "W", "W", "W", "B", "B", "B", "B", "B", "B", "B", "B", "B", "B", "B", "B", "B", "B", "B", "B", "B", "B", "B", "B", "B", "B", "W", "W", "W", "W", "W", "W", "Cd", "Te", "Cd", "Te", "Cd", "Te", "Te", "Te", "Te", "Cd", "Te", "Cd", "Cd", "Te", "Te", "Te", "Cd", "Cd", "Cd", "Te", "Te", "Te", "Cd", "Cd", "Cd", "Te", "Te", "Te", "Cd", "Cd", "Cd", "Te", "Te", "Te", "Cd", "Cd", "Cd", "Te", "Te", "Te", "Cd", "Cd", "Cd", "Te", "Te", "Te", "Cd", "Cd", "Cd", "Te", "Te", "Te", "Cd", "Cd", "Cd", "Cd", "Te", "Cd", "Te", "Cd", "Te", "Te", "Te", "Te", "Cd", "Cd", "Cd", "B", "B", "B", "B", "B", "B", "B", "B", "B", "B", "B", "B", "B", "B", "B", "B", "B", "B", "B", "B", "B", "B", "W", "W", "W", "W", "W", "W", "W", "W", "W", "W", "W", "B", "B", "B", "B", "B", "B", "B", "B", "B", "B", "B", "B", "B", "B", "B", "B", "B", "B", "B", "B", "B", "B", "W", "W", "W", "W", "W", "W", "W", "W", "W", "W", "W", "B", "B", "B", "B", "B", "B", "B", "B", "B", "B", "B", "B", "B", "B", "B", "B", "B", "B", "B", "B", "B", "B", "W", "W", "W", "W", "W", "W", "W", "W", "W", "W", "W", "B", "B", "B", "B", "B", "B", "B", "B", "B", "B", "B", "B", "B", "B", "B", "B", "B", "B", "B", "B", "B", "B"], "cartesian_positions_angstrom": [[0.62, 7.399, -16.826], [-4.43, 3.823, -16.822], [1.055, 4.434, -16.826], [-4.858, 6.818, -16.815], [-1.492, 2.657, -16.815], [3.562, 6.208, -16.81], [-7.79, 7.993, -16.801], [-2.77, 11.582, -16.798], [-5.286, 9.806, -16.784], [-2.348, 8.607, -16.775], [-1.928, 5.621, -16.779], [-5.569, 5.212, -15.339], [0.367, 2.843, -15.322], [-0.346, 1.273, -15.313], [-3.243, 2.464, -15.281], [-0.569, 8.778, -15.262], [-0.126, 5.799, -15.246], [1.783, 6.03, -15.242], [2.489, 7.674, -15.231], [-7.112, 9.565, -15.221], [-4.153, 8.426, -15.212], [-0.781, 4.196, -15.21], [-3.465, 10.006, -15.195], [-5.957, 8.238, -15.194], [-8.491, 6.464, -15.195], [-1.218, 7.181, -15.192], [-2.589, 4.047, -15.191], [-3.031, 7.042, -15.171], [-6.706, 6.651, -15.172], [-1.672, 10.16, -15.166], [-3.668, 5.422, -15.17], [-4.591, 11.358, -15.166], [2.883, 4.588, -15.154], [0.616, 7.436, -13.892], [-4.461, 3.763, -13.872], [-4.877, 6.797, -13.853], [0.972, 4.362, -13.849], [3.645, 6.327, -13.846], [-2.725, 11.596, -13.753], [-3.208, 8.602, -12.415], [-0.013, 2.123, -12.373], [-6.341, 8.743, -12.288], [-0.149, 5.861, -11.848], [-2.92, 2.578, -11.759], [-4.716, 11.396, -11.725], [-5.422, 5.172, -11.72], [-2.358, 8.315, -9.475], [-6.888, 8.293, -9.331], [-9.162, 6.609, -9.35], [2.327, 8.186, -9.165], [-0.055, 6.705, -9.045], [-4.616, 6.757, -8.887], [-4.67, 4.833, -6.904], [-4.634, 11.531, -7.004], [0.014, 4.896, -6.935], [-2.406, 9.789, -7.013], [-6.904, 9.843, -6.951], [-2.298, 3.306, -6.902], [-2.32, 8.201, -4.639], [-6.959, 8.201, -4.639], [-2.32, 1.64, -4.639], [-4.639, 6.561, -4.639], [-9.278, 6.561, -4.639], [0.0, 6.561, -4.639], [-4.639, 4.92, -2.32], [-4.639, 11.481, -2.32], [0.0, 4.92, -2.32], [-2.32, 9.841, -2.32], [-6.959, 9.841, -2.32], [-2.32, 3.28, -2.32], [-2.32, 8.201, 0.0], [-6.959, 8.201, 0.0], [-2.32, 1.64, 0.0], [-4.639, 6.561, 0.0], [-9.278, 6.561, 0.0], [0.0, 6.561, 0.0], [-4.639, 4.92, 2.32], [-4.639, 11.481, 2.32], [0.0, 4.92, 2.32], [-2.32, 9.841, 2.32], [-6.959, 9.841, 2.32], [-2.32, 3.28, 2.32], [-2.32, 8.201, 4.639], [-6.959, 8.201, 4.639], [-2.32, 1.64, 4.639], [-4.639, 6.561, 4.639], [-9.278, 6.561, 4.639], [0.0, 6.561, 4.639], [-4.67, 4.946, 7.004], [-4.614, 11.5, 6.963], [-0.014, 4.908, 6.97], [-2.321, 9.86, 6.91], [-6.941, 9.88, 6.915], [-2.357, 3.32, 6.914], [-9.13, 6.711, 9.157], [2.346, 8.105, 9.152], [-0.051, 6.651, 9.21], [-2.389, 8.19, 9.222], [-4.658, 6.557, 9.362], [-6.859, 8.33, 9.318], [-4.631, 4.554, 11.394], [-0.233, 4.862, 11.432], [-4.589, 11.614, 11.466], [-2.297, 2.882, 11.548], [-2.501, 9.664, 11.563], [2.234, 3.394, 11.573], [-4.23, 4.612, 13.728], [-4.389, 12.115, 13.758], [-0.569, 4.987, 13.761], [-7.591, 8.727, 13.841], [-0.157, 1.973, 13.862], [-0.993, 7.955, 13.867], [-6.473, 7.345, 13.875], [0.839, 8.137, 13.87], [-3.072, 3.143, 13.873], [-3.938, 9.125, 13.882], [1.962, 6.762, 13.882], [-2.123, 9.332, 13.887], [-4.647, 7.553, 13.902], [-1.286, 3.336, 13.912], [-6.107, 4.38, 13.922], [2.378, 3.756, 13.922], [-3.512, 6.206, 13.922], [3.754, 6.978, 13.93], [-1.718, 6.397, 13.939], [-7.152, 5.762, 13.957], [1.308, 5.17, 13.98], [-5.073, 10.488, 14.022], [-2.416, 4.767, 15.414], [-0.29, 9.555, 15.42], [0.127, 6.553, 15.421], [-8.313, 7.144, 15.428], [0.544, 3.56, 15.424], [-5.325, 5.95, 15.44], [3.109, 5.369, 15.447], [-3.266, 10.729, 15.452], [-5.795, 8.905, 15.47], [-2.828, 7.764, 15.469], [-1.991, 1.776, 15.478], [-0.606, 4.947, 16.975], [-4.391, 12.108, 16.998], [-1.008, 7.938, 16.998], [-3.136, 3.166, 17.0], [2.35, 3.75, 17.007], [-6.077, 4.349, 17.006], [-0.171, 1.963, 17.006], [-6.506, 7.32, 17.014], [-3.545, 6.135, 17.01], [1.928, 6.73, 17.014], [-3.977, 9.121, 17.021], [-2.414, 4.757, 17.642], [-2.834, 7.74, 17.668], [-5.795, 8.925, 17.67], [0.533, 3.565, 17.645], [-0.304, 9.532, 17.645], [-3.259, 10.722, 17.662], [3.069, 5.351, 17.661], [0.114, 6.542, 17.645], [-5.361, 5.943, 17.659], [-8.319, 7.14, 17.652], [-1.997, 1.776, 17.667], [-3.548, 6.137, 19.225], [-3.975, 9.121, 19.233], [2.349, 3.752, 19.225], [-0.603, 4.946, 19.211], [-6.081, 4.349, 19.226], [-4.396, 12.104, 19.227], [1.928, 6.732, 19.224], [-1.018, 7.929, 19.22], [-6.507, 7.327, 19.23], [-0.178, 1.964, 19.222], [-3.132, 3.159, 19.221], [-2.434, 4.743, 20.767], [-2.855, 7.724, 20.771], [-5.81, 8.916, 20.775], [0.517, 3.55, 20.766], [-0.327, 9.514, 20.771], [-3.278, 10.708, 20.775], [3.048, 5.338, 20.772], [0.095, 6.532, 20.766], [-5.387, 5.934, 20.776], [-8.338, 7.127, 20.773], [-2.013, 1.761, 20.768], [-1.735, 6.336, 20.767], [-2.158, 9.318, 20.772], [-5.112, 10.511, 20.773], [1.214, 5.142, 20.768], [-4.268, 4.546, 20.771], [-7.218, 5.738, 20.776], [3.746, 6.932, 20.769], [0.794, 8.125, 20.768], [-4.689, 7.527, 20.773], [-7.64, 8.72, 20.772], [-1.315, 3.354, 20.765], [-3.556, 6.138, 22.319], [-3.979, 9.121, 22.319], [2.348, 3.752, 22.322], [-0.602, 4.947, 22.313], [-6.086, 4.352, 22.328], [-4.396, 12.104, 22.323], [1.93, 6.737, 22.319], [-1.026, 7.93, 22.319], [-6.508, 7.332, 22.329], [-0.179, 1.965, 22.317], [-3.137, 3.159, 22.317], [-2.419, 4.756, 23.872], [-2.846, 7.737, 23.873], [-5.795, 8.931, 23.886], [0.533, 3.564, 23.879], [-0.316, 9.531, 23.904], [-3.265, 10.72, 23.878], [3.067, 5.348, 23.893], [0.11, 6.546, 23.884], [-5.374, 5.951, 23.906], [-8.324, 7.144, 23.9], [-1.996, 1.778, 23.866], [-3.542, 6.135, 24.546], [-3.977, 9.118, 24.543], [2.345, 3.741, 24.549], [-0.601, 4.937, 24.538], [-6.095, 4.352, 24.555], [-4.383, 12.096, 24.548], [1.943, 6.746, 24.534], [-1.039, 7.932, 24.542], [-6.502, 7.344, 24.557], [-0.181, 1.967, 24.54], [-3.13, 3.161, 24.54]]}, "structure_relaxed_in_r2scan": {"lattice_angstrom": [[4.639, 6.561, 0.0], [-9.278, 6.561, 0.0], [-3.011, -2.644, 42.892]], "species": ["W", "W", "W", "W", "W", "W", "W", "W", "W", "W", "W", "B", "B", "B", "B", "B", "B", "B", "B", "B", "B", "B", "B", "B", "B", "B", "B", "B", "B", "B", "B", "B", "B", "W", "W", "W", "W", "W", "W", "Cd", "Te", "Cd", "Te", "Cd", "Te", "Te", "Te", "Te", "Cd", "Te", "Cd", "Cd", "Te", "Te", "Te", "Cd", "Cd", "Cd", "Te", "Te", "Te", "Cd", "Cd", "Cd", "Te", "Te", "Te", "Cd", "Cd", "Cd", "Te", "Te", "Te", "Cd", "Cd", "Cd", "Te", "Te", "Te", "Cd", "Cd", "Cd", "Te", "Te", "Te", "Cd", "Cd", "Cd", "Te", "Te", "Te", "Cd", "Cd", "Cd", "Cd", "Te", "Cd", "Te", "Cd", "Te", "Te", "Te", "Te", "Cd", "Cd", "Cd", "B", "B", "B", "B", "B", "B", "B", "B", "B", "B", "B", "B", "B", "B", "B", "B", "B", "B", "B", "B", "B", "B", "W", "W", "W", "W", "W", "W", "W", "W", "W", "W", "W", "B", "B", "B", "B", "B", "B", "B", "B", "B", "B", "B", "B", "B", "B", "B", "B", "B", "B", "B", "B", "B", "B", "W", "W", "W", "W", "W", "W", "W", "W", "W", "W", "W", "B", "B", "B", "B", "B", "B", "B", "B", "B", "B", "B", "B", "B", "B", "B", "B", "B", "B", "B", "B", "B", "B", "W", "W", "W", "W", "W", "W", "W", "W", "W", "W", "W", "B", "B", "B", "B", "B", "B", "B", "B", "B", "B", "B", "B", "B", "B", "B", "B", "B", "B", "B", "B", "B", "B"], "cartesian_positions_angstrom": [[0.62, 7.381, -16.83], [-4.413, 3.824, -16.827], [1.051, 4.424, -16.816], [-4.876, 6.824, -16.813], [-1.526, 2.647, -16.786], [3.537, 6.208, -16.816], [-7.824, 7.972, -16.769], [-2.799, 11.557, -16.8], [-5.296, 9.814, -16.762], [-2.374, 8.598, -16.756], [-1.979, 5.62, -16.75], [-5.575, 5.213, -15.326], [0.342, 2.853, -15.331], [-0.368, 1.273, -15.289], [-3.264, 2.456, -15.206], [-0.553, 8.779, -15.258], [-0.146, 5.8, -15.257], [1.783, 6.017, -15.235], [2.469, 7.668, -15.21], [-7.116, 9.577, -15.215], [-4.172, 8.418, -15.206], [-0.806, 4.207, -15.24], [-3.464, 9.994, -15.202], [-5.984, 8.241, -15.194], [-8.496, 6.45, -15.184], [-1.22, 7.185, -15.221], [-2.614, 4.043, -15.18], [-3.049, 7.031, -15.189], [-6.719, 6.668, -15.153], [-1.678, 10.154, -15.158], [-3.67, 5.422, -15.124], [-4.603, 11.35, -15.145], [2.894, 4.582, -15.151], [0.607, 7.398, -13.909], [-4.491, 3.772, -13.87], [-4.899, 6.801, -13.866], [0.934, 4.373, -13.87], [3.656, 6.295, -13.873], [-2.748, 11.591, -13.794], [-2.992, 8.586, -12.561], [0.028, 2.103, -12.39], [-6.214, 8.726, -12.226], [-0.068, 5.831, -11.797], [-3.01, 2.497, -11.766], [-4.741, 11.378, -11.714], [-5.384, 5.209, -11.71], [-2.339, 8.327, -9.469], [-6.911, 8.283, -9.306], [-9.184, 6.594, -9.394], [2.343, 8.21, -9.162], [-0.046, 6.736, -9.017], [-4.599, 6.796, -8.902], [-4.674, 4.855, -6.912], [-4.629, 11.538, -7.003], [0.02, 4.896, -6.919], [-2.403, 9.789, -7.026], [-6.896, 9.848, -6.957], [-2.309, 3.321, -6.906], [-2.32, 8.201, -4.639], [-6.959, 8.201, -4.639], [-2.32, 1.64, -4.639], [-4.639, 6.561, -4.639], [-9.278, 6.561, -4.639], [0.0, 6.561, -4.639], [-4.639, 4.92, -2.32], [-4.639, 11.481, -2.32], [0.0, 4.92, -2.32], [-2.32, 9.841, -2.32], [-6.959, 9.841, -2.32], [-2.32, 3.28, -2.32], [-2.32, 8.201, 0.0], [-6.959, 8.201, 0.0], [-2.32, 1.64, 0.0], [-4.639, 6.561, 0.0], [-9.278, 6.561, 0.0], [0.0, 6.561, 0.0], [-4.639, 4.92, 2.32], [-4.639, 11.481, 2.32], [0.0, 4.92, 2.32], [-2.32, 9.841, 2.32], [-6.959, 9.841, 2.32], [-2.32, 3.28, 2.32], [-2.32, 8.201, 4.639], [-6.959, 8.201, 4.639], [-2.32, 1.64, 4.639], [-4.639, 6.561, 4.639], [-9.278, 6.561, 4.639], [0.0, 6.561, 4.639], [-4.673, 4.946, 6.981], [-4.612, 11.546, 6.983], [-0.023, 4.921, 6.974], [-2.34, 9.87, 6.922], [-6.937, 9.908, 6.91], [-2.36, 3.321, 6.933], [-9.105, 6.786, 9.195], [2.32, 8.094, 9.15], [-0.058, 6.622, 9.271], [-2.386, 8.183, 9.201], [-4.672, 6.573, 9.336], [-6.841, 8.39, 9.297], [-4.729, 4.616, 11.36], [-0.348, 4.802, 11.437], [-4.583, 11.658, 11.459], [-2.501, 2.803, 11.6], [-2.551, 9.607, 11.592], [2.212, 3.468, 11.596], [-4.234, 4.603, 13.788], [-4.387, 12.099, 13.782], [-0.551, 4.967, 13.795], [-7.585, 8.716, 13.842], [-0.145, 1.964, 13.886], [-0.991, 7.946, 13.87], [-6.467, 7.34, 13.869], [0.854, 8.132, 13.844], [-3.069, 3.141, 13.899], [-3.941, 9.126, 13.894], [1.97, 6.758, 13.887], [-2.117, 9.327, 13.897], [-4.645, 7.55, 13.867], [-1.265, 3.326, 13.956], [-6.084, 4.379, 13.95], [2.385, 3.754, 13.944], [-3.521, 6.206, 13.908], [3.76, 6.97, 13.914], [-1.708, 6.399, 13.924], [-7.146, 5.764, 13.949], [1.305, 5.168, 13.979], [-5.068, 10.484, 14.026], [-2.418, 4.773, 15.398], [-0.285, 9.532, 15.425], [0.12, 6.553, 15.429], [-8.309, 7.128, 15.425], [0.566, 3.541, 15.435], [-5.324, 5.952, 15.444], [3.096, 5.359, 15.449], [-3.255, 10.727, 15.455], [-5.803, 8.895, 15.469], [-2.826, 7.754, 15.465], [-1.989, 1.764, 15.476], [-0.592, 4.95, 16.972], [-4.388, 12.102, 16.991], [-1.003, 7.932, 16.988], [-3.113, 3.154, 16.989], [2.362, 3.745, 17.001], [-6.071, 4.345, 16.999], [-0.16, 1.958, 17.0], [-6.496, 7.322, 17.004], [-3.54, 6.135, 16.997], [1.938, 6.728, 17.006], [-3.961, 9.117, 17.009], [-2.408, 4.755, 17.615], [-2.832, 7.736, 17.652], [-5.791, 8.924, 17.655], [0.536, 3.558, 17.633], [-0.3, 9.524, 17.629], [-3.257, 10.718, 17.648], [3.073, 5.346, 17.646], [0.114, 6.537, 17.627], [-5.355, 5.937, 17.649], [-8.316, 7.131, 17.633], [-1.992, 1.774, 17.654], [-3.554, 6.122, 19.212], [-3.986, 9.117, 19.226], [2.357, 3.746, 19.23], [-0.606, 4.94, 19.212], [-6.074, 4.343, 19.222], [-4.398, 12.097, 19.22], [1.932, 6.721, 19.222], [-1.014, 7.922, 19.222], [-6.504, 7.317, 19.226], [-0.18, 1.958, 19.22], [-3.128, 3.152, 19.213], [-2.435, 4.738, 20.75], [-2.856, 7.717, 20.758], [-5.815, 8.907, 20.768], [0.515, 3.544, 20.754], [-0.328, 9.506, 20.765], [-3.279, 10.701, 20.765], [3.046, 5.334, 20.772], [0.094, 6.526, 20.756], [-5.391, 5.929, 20.779], [-8.34, 7.122, 20.765], [-2.015, 1.754, 20.763], [-1.739, 6.329, 20.765], [-2.161, 9.307, 20.77], [-5.118, 10.502, 20.779], [1.207, 5.134, 20.767], [-4.272, 4.538, 20.776], [-7.222, 5.728, 20.774], [3.742, 6.924, 20.771], [0.79, 8.117, 20.766], [-4.695, 7.516, 20.773], [-7.646, 8.712, 20.763], [-1.317, 3.346, 20.76], [-3.544, 6.128, 22.307], [-3.981, 9.12, 22.309], [2.349, 3.75, 22.315], [-0.601, 4.939, 22.308], [-6.09, 4.338, 22.325], [-4.392, 12.097, 22.32], [1.92, 6.73, 22.322], [-1.014, 7.919, 22.319], [-6.516, 7.319, 22.322], [-0.172, 1.956, 22.314], [-3.135, 3.156, 22.308], [-2.411, 4.754, 23.873], [-2.837, 7.735, 23.876], [-5.787, 8.927, 23.888], [0.548, 3.566, 23.878], [-0.308, 9.527, 23.904], [-3.258, 10.715, 23.881], [3.07, 5.342, 23.899], [0.118, 6.549, 23.888], [-5.367, 5.947, 23.912], [-8.314, 7.142, 23.901], [-1.987, 1.774, 23.872], [-3.524, 6.134, 24.533], [-3.972, 9.114, 24.535], [2.348, 3.743, 24.546], [-0.589, 4.926, 24.535], [-6.09, 4.345, 24.55], [-4.378, 12.085, 24.541], [1.941, 6.743, 24.526], [-1.029, 7.933, 24.548], [-6.486, 7.34, 24.552], [-0.174, 1.965, 24.538], [-3.114, 3.161, 24.526]]}}, {"contact_face": "(0001)", "contact_strains_percent": [6.2, -0.4], "area_angstrom2": 91.3, "formula": "B154Cd36Te37W71", "electron_barrier_eV": 0.26, "hole_barrier_eV": 0.98, "interface_energy_J_per_m2": 1.95, "rough_electron_barriers_at_the_semiconductors_upper_and_lower_faces_from_the_field_in_its_middle_eV": [0.34, 0.17], "k_mesh": [4, 2, 1], "largest_force_eV_per_angstrom": 0.055, "relaxation_settled": true, "thickest_mixed_layer_angstrom": 0.0, "contact_atoms": 225, "contact_atoms_over_3.6_angstrom_from_the_semiconductors": 187, "structure_from_the_learned_potential": {"lattice_angstrom": [[4.639, 6.561, 0.0], [-9.278, 6.561, 0.0], [0.096, -0.722, 52.059]], "species": ["B", "B", "B", "B", "B", "B", "B", "B", "B", "B", "B", "W", "W", "W", "W", "W", "W", "W", "W", "W", "W", "W", "B", "B", "B", "B", "B", "B", "B", "B", "B", "B", "B", "B", "B", "B", "B", "B", "B", "B", "B", "B", "B", "B", "Cd", "Cd", "Cd", "Te", "Te", "Te", "Cd", "Te", "Te", "Te", "Cd", "Cd", "Te", "Te", "Cd", "Te", "Cd", "Cd", "Te", "Te", "Te", "Cd", "Cd", "Cd", "Te", "Te", "Te", "Cd", "Cd", "Cd", "Te", "Te", "Te", "Cd", "Cd", "Cd", "Te", "Te", "Te", "Cd", "Cd", "Cd", "Te", "Te", "Te", "Cd", "Cd", "Cd", "Te", "Te", "Te", "Cd", "Cd", "Cd", "Te", "Te", "Te", "Cd", "Cd", "Cd", "Cd", "Te", "Cd", "Cd", "Te", "Te", "Te", "Te", "Cd", "Te", "Cd", "Cd", "Te", "W", "W", "W", "W", "W", "B", "B", "B", "B", "B", "B", "B", "B", "B", "B", "B", "B", "B", "B", "B", "B", "B", "B", "B", "B", "B", "B", "W", "W", "W", "W", "W", "W", "W", "W", "W", "W", "W", "B", "B", "B", "B", "B", "B", "B", "B", "B", "B", "B", "B", "B", "B", "B", "B", "B", "B", "B", "B", "B", "B", "W", "W", "W", "W", "W", "W", "W", "W", "W", "W", "W", "B", "B", "B", "B", "B", "B", "B", "B", "B", "B", "B", "B", "B", "B", "B", "B", "B", "B", "B", "B", "B", "B", "W", "W", "W", "W", "W", "W", "W", "W", "W", "W", "W", "B", "B", "B", "B", "B", "B", "B", "B", "B", "B", "B", "B", "B", "B", "B", "B", "B", "B", "B", "B", "B", "B", "W", "W", "W", "W", "W", "W", "W", "W", "W", "W", "W", "B", "B", "B", "B", "B", "B", "B", "B", "B", "B", "B", "B", "B", "B", "B", "B", "B", "B", "B", "B", "B", "B", "W", "W", "W", "W", "W", "W", "W", "W", "W", "W", "W", "B", "B", "B", "B", "B", "B", "B", "B", "B", "B", "B"], "cartesian_positions_angstrom": [[-4.228, 3.113, -19.318], [-3.38, 6.091, -19.322], [1.677, 4.307, -19.314], [-5.495, 8.477, -19.308], [0.832, 1.328, -19.307], [-1.26, 3.702, -19.315], [-0.434, 6.69, -19.312], [-6.348, 5.504, -19.304], [-2.547, 9.086, -19.299], [2.516, 7.292, -19.295], [-4.658, 11.458, -19.29], [-4.652, 4.877, -17.765], [-1.686, 5.439, -17.766], [0.438, 3.11, -17.748], [-3.796, 7.854, -17.742], [4.178, 6.67, -17.736], [-5.942, 10.218, -17.736], [-0.893, 8.484, -17.739], [1.248, 6.071, -17.733], [-6.776, 7.287, -17.73], [-2.545, 2.515, -17.732], [-2.983, 10.843, -17.724], [-2.121, 7.202, -16.295], [-0.835, 1.934, -16.29], [0.786, 7.896, -16.292], [0.797, 1.28, -16.236], [2.938, 5.437, -16.238], [-1.263, 10.263, -16.233], [-4.257, 9.638, -16.231], [-5.469, 8.427, -16.219], [-0.434, 6.652, -16.208], [-5.066, 6.637, -16.203], [-4.247, 3.103, -16.187], [-1.281, 3.705, -16.186], [-6.34, 5.466, -16.179], [-3.398, 6.037, -16.189], [-8.026, 6.051, -16.184], [-2.972, 4.274, -16.187], [1.659, 4.299, -16.174], [-4.673, 11.437, -16.128], [-0.014, 4.876, -16.114], [2.489, 7.331, -16.084], [-2.547, 9.052, -16.034], [-7.184, 9.029, -15.995], [-4.217, 12.686, -13.897], [-0.248, 6.33, -13.86], [-4.766, 6.743, -13.831], [2.453, 7.409, -13.78], [-2.4, 8.353, -13.756], [-7.09, 8.477, -13.683], [-2.369, 3.054, -11.87], [-4.542, 4.94, -11.7], [-0.198, 4.85, -11.519], [-4.503, 11.521, -11.402], [-2.205, 9.932, -11.396], [2.324, 3.594, -11.403], [2.243, 8.183, -9.371], [-6.894, 8.25, -9.29], [-4.605, 6.543, -9.32], [-2.304, 8.19, -9.209], [-0.042, 6.508, -9.188], [0.014, 0.166, -9.179], [-4.634, 4.932, -6.989], [-4.633, 11.519, -6.963], [-0.008, 4.852, -6.923], [-2.321, 9.878, -6.908], [-6.915, 9.845, -6.928], [-2.354, 3.236, -6.99], [-2.32, 8.201, -4.639], [-6.959, 8.201, -4.639], [-2.32, 1.64, -4.639], [-4.639, 6.561, -4.639], [-9.278, 6.561, -4.639], [0.0, 6.561, -4.639], [-4.639, 4.92, -2.32], [-4.639, 11.481, -2.32], [0.0, 4.92, -2.32], [-2.32, 9.841, -2.32], [-6.959, 9.841, -2.32], [-2.32, 3.28, -2.32], [-2.32, 8.201, 0.0], [-6.959, 8.201, 0.0], [-2.32, 1.64, 0.0], [-4.639, 6.561, 0.0], [-9.278, 6.561, 0.0], [0.0, 6.561, 0.0], [-4.639, 4.92, 2.32], [-4.639, 11.481, 2.32], [0.0, 4.92, 2.32], [-2.32, 9.841, 2.32], [-6.959, 9.841, 2.32], [-2.32, 3.28, 2.32], [-2.32, 8.201, 4.639], [-6.959, 8.201, 4.639], [-2.32, 1.64, 4.639], [-4.639, 6.561, 4.639], [-9.278, 6.561, 4.639], [0.0, 6.561, 4.639], [-4.638, 4.844, 6.949], [-4.617, 11.454, 6.913], [-0.043, 4.971, 6.974], [-2.313, 9.801, 6.956], [-7.012, 9.934, 6.873], [-2.286, 3.215, 7.056], [0.078, 0.31, 8.844], [-2.442, 8.14, 9.22], [-4.802, 6.51, 9.191], [-0.005, 6.622, 9.31], [-6.904, 8.396, 9.233], [-2.268, 1.681, 9.52], [0.261, 4.799, 11.506], [-3.469, 11.941, 11.665], [-3.33, 8.711, 11.95], [-4.334, 5.833, 11.981], [-0.682, 2.023, 12.042], [-6.873, 9.412, 12.052], [-0.543, 8.722, 12.481], [-6.197, 4.747, 13.74], [-8.276, 7.128, 13.78], [-5.383, 7.769, 13.824], [-4.528, 10.666, 13.827], [-0.337, 6.082, 13.843], [-0.792, 1.236, 15.076], [4.239, 6.006, 15.118], [0.5, 2.429, 15.12], [-1.605, 4.791, 15.134], [3.008, 4.78, 15.13], [0.073, 4.216, 15.144], [1.346, 5.414, 15.15], [0.964, 7.203, 15.175], [-1.151, 9.561, 15.185], [-4.498, 4.182, 15.184], [-4.916, 5.941, 15.183], [-2.014, 6.574, 15.19], [-2.832, 10.084, 15.195], [-3.673, 7.156, 15.195], [-7.113, 8.418, 15.193], [-2.438, 1.843, 15.201], [-4.095, 8.911, 15.22], [-5.863, 9.583, 15.221], [-0.74, 7.775, 15.228], [-2.847, 3.588, 15.238], [-3.283, 11.931, 15.245], [-6.633, 6.555, 15.263], [1.758, 3.605, 16.743], [-1.159, 2.986, 16.743], [2.622, 6.586, 16.747], [0.515, 8.958, 16.753], [-2.43, 8.356, 16.762], [-8.356, 7.174, 16.763], [-3.276, 5.385, 16.77], [-6.231, 4.773, 16.774], [-4.56, 10.75, 16.777], [-0.327, 5.968, 16.786], [-5.389, 7.754, 16.788], [-4.559, 4.167, 18.327], [-0.754, 7.735, 18.334], [-1.592, 4.76, 18.327], [-6.664, 6.56, 18.332], [-2.87, 10.142, 18.33], [-3.718, 7.152, 18.33], [0.512, 2.362, 18.314], [-4.972, 12.511, 18.315], [-5.813, 9.535, 18.324], [-2.439, 1.781, 18.318], [1.348, 5.363, 18.323], [-3.286, 5.371, 18.98], [0.509, 8.948, 18.974], [-0.332, 5.968, 19.004], [-5.395, 7.76, 19.001], [-6.239, 4.775, 18.997], [-2.442, 8.353, 18.98], [1.776, 3.58, 18.966], [-8.344, 7.159, 18.987], [-4.55, 10.74, 18.994], [-1.17, 2.982, 18.965], [2.622, 6.563, 18.968], [-4.555, 4.162, 20.549], [-0.759, 7.741, 20.55], [-1.601, 4.756, 20.548], [-6.664, 6.549, 20.556], [-2.868, 10.127, 20.554], [-3.712, 7.146, 20.554], [0.508, 2.372, 20.542], [-4.977, 12.514, 20.548], [-5.821, 9.532, 20.551], [-2.444, 1.776, 20.54], [1.352, 5.354, 20.546], [-4.975, 5.941, 22.1], [-1.179, 9.519, 22.098], [-2.022, 6.536, 22.097], [-7.085, 8.329, 22.098], [-3.289, 11.906, 22.1], [-4.132, 8.924, 22.1], [0.086, 4.152, 22.093], [-0.758, 1.171, 22.093], [3.038, 4.75, 22.097], [-2.866, 3.554, 22.094], [0.93, 7.134, 22.093], [-3.292, 5.349, 22.098], [0.504, 8.928, 22.096], [-0.34, 5.946, 22.096], [-5.402, 7.737, 22.102], [-6.245, 4.753, 22.102], [-2.449, 8.332, 22.101], [1.767, 3.561, 22.096], [-8.355, 7.141, 22.099], [-4.559, 10.719, 22.1], [-1.184, 2.963, 22.093], [2.611, 6.544, 22.095], [-4.555, 4.163, 23.65], [-0.759, 7.742, 23.649], [-1.603, 4.759, 23.649], [-6.665, 6.55, 23.652], [-2.869, 10.128, 23.652], [-3.712, 7.145, 23.651], [0.505, 2.375, 23.648], [-4.978, 12.515, 23.65], [-5.822, 9.532, 23.651], [-2.446, 1.778, 23.648], [1.349, 5.357, 23.649], [-3.287, 5.371, 25.215], [0.508, 8.95, 25.215], [-0.335, 5.968, 25.215], [-5.396, 7.757, 25.217], [-6.24, 4.775, 25.216], [-2.444, 8.353, 25.216], [1.773, 3.582, 25.215], [-8.348, 7.161, 25.216], [-4.553, 10.739, 25.217], [-1.179, 2.986, 25.214], [2.617, 6.564, 25.215], [-4.556, 4.165, 25.869], [-0.76, 7.744, 25.868], [-1.604, 4.761, 25.868], [-6.665, 6.551, 25.87], [-2.869, 10.13, 25.87], [-3.712, 7.147, 25.87], [0.505, 2.376, 25.868], [-4.978, 12.515, 25.869], [-5.821, 9.533, 25.869], [-2.447, 1.78, 25.867], [1.348, 5.358, 25.868], [-3.286, 5.375, 27.434], [0.51, 8.954, 27.434], [-0.333, 5.972, 27.434], [-5.395, 7.761, 27.436], [-6.239, 4.779, 27.436], [-2.443, 8.358, 27.436], [1.775, 3.586, 27.434], [-8.347, 7.164, 27.435], [-4.552, 10.743, 27.436], [-1.177, 2.989, 27.433], [2.619, 6.568, 27.435], [-4.976, 5.983, 28.989], [-1.181, 9.563, 28.988], [-2.023, 6.582, 28.987], [-7.084, 8.368, 28.989], [-3.29, 11.947, 28.99], [-4.133, 8.966, 28.99], [0.087, 4.194, 28.986], [-0.757, 1.21, 28.987], [3.038, 4.79, 28.989], [-2.866, 3.598, 28.986], [0.93, 7.177, 28.986], [-4.55, 4.19, 28.985], [-0.754, 7.77, 28.985], [-1.596, 4.786, 28.983], [-6.659, 6.575, 28.987], [-2.864, 10.155, 28.989], [-3.706, 7.173, 28.986], [0.513, 2.4, 28.984], [-4.971, 12.539, 28.989], [-5.814, 9.558, 28.988], [-2.44, 1.804, 28.984], [1.356, 5.384, 28.986], [-3.286, 5.378, 30.527], [0.508, 8.956, 30.532], [-0.334, 5.976, 30.532], [-5.397, 7.763, 30.536], [-6.244, 4.783, 30.537], [-2.447, 8.364, 30.536], [1.775, 3.59, 30.532], [-8.348, 7.166, 30.536], [-4.555, 10.745, 30.54], [-1.175, 2.989, 30.528], [2.617, 6.572, 30.537], [-4.562, 4.17, 32.089], [-0.767, 7.748, 32.099], [-1.6, 4.761, 32.087], [-6.671, 6.553, 32.109], [-2.879, 10.135, 32.113], [-3.712, 7.15, 32.102], [0.508, 2.376, 32.097], [-4.984, 12.517, 32.11], [-5.825, 9.53, 32.108], [-2.447, 1.779, 32.099], [1.347, 5.364, 32.106]]}, "structure_relaxed_in_r2scan": {"lattice_angstrom": [[4.639, 6.561, 0.0], [-9.278, 6.561, 0.0], [0.107, -0.709, 52.037]], "species": ["B", "B", "B", "B", "B", "B", "B", "B", "B", "B", "B", "W", "W", "W", "W", "W", "W", "W", "W", "W", "W", "W", "B", "B", "B", "B", "B", "B", "B", "B", "B", "B", "B", "B", "B", "B", "B", "B", "B", "B", "B", "B", "B", "B", "Cd", "Cd", "Cd", "Te", "Te", "Te", "Cd", "Te", "Te", "Te", "Cd", "Cd", "Te", "Te", "Cd", "Te", "Cd", "Cd", "Te", "Te", "Te", "Cd", "Cd", "Cd", "Te", "Te", "Te", "Cd", "Cd", "Cd", "Te", "Te", "Te", "Cd", "Cd", "Cd", "Te", "Te", "Te", "Cd", "Cd", "Cd", "Te", "Te", "Te", "Cd", "Cd", "Cd", "Te", "Te", "Te", "Cd", "Cd", "Cd", "Te", "Te", "Te", "Cd", "Cd", "Cd", "Cd", "Te", "Cd", "Cd", "Te", "Te", "Te", "Te", "Cd", "Te", "Cd", "Cd", "Te", "W", "W", "W", "W", "W", "B", "B", "B", "B", "B", "B", "B", "B", "B", "B", "B", "B", "B", "B", "B", "B", "B", "B", "B", "B", "B", "B", "W", "W", "W", "W", "W", "W", "W", "W", "W", "W", "W", "B", "B", "B", "B", "B", "B", "B", "B", "B", "B", "B", "B", "B", "B", "B", "B", "B", "B", "B", "B", "B", "B", "W", "W", "W", "W", "W", "W", "W", "W", "W", "W", "W", "B", "B", "B", "B", "B", "B", "B", "B", "B", "B", "B", "B", "B", "B", "B", "B", "B", "B", "B", "B", "B", "B", "W", "W", "W", "W", "W", "W", "W", "W", "W", "W", "W", "B", "B", "B", "B", "B", "B", "B", "B", "B", "B", "B", "B", "B", "B", "B", "B", "B", "B", "B", "B", "B", "B", "W", "W", "W", "W", "W", "W", "W", "W", "W", "W", "W", "B", "B", "B", "B", "B", "B", "B", "B", "B", "B", "B", "B", "B", "B", "B", "B", "B", "B", "B", "B", "B", "B", "W", "W", "W", "W", "W", "W", "W", "W", "W", "W", "W", "B", "B", "B", "B", "B", "B", "B", "B", "B", "B", "B"], "cartesian_positions_angstrom": [[-4.226, 3.093, -19.305], [-3.386, 6.066, -19.304], [1.677, 4.279, -19.299], [-5.496, 8.46, -19.293], [0.836, 1.299, -19.294], [-1.263, 3.686, -19.3], [-0.433, 6.667, -19.296], [-6.345, 5.483, -19.29], [-2.54, 9.057, -19.286], [2.518, 7.272, -19.285], [-4.656, 11.436, -19.278], [-4.639, 4.854, -17.762], [-1.69, 5.426, -17.769], [0.438, 3.088, -17.743], [-3.808, 7.852, -17.742], [4.187, 6.659, -17.734], [-5.95, 10.209, -17.732], [-0.88, 8.474, -17.734], [1.246, 6.059, -17.731], [-6.766, 7.263, -17.736], [-2.551, 2.509, -17.735], [-2.969, 10.816, -17.715], [-2.123, 7.188, -16.31], [-0.848, 1.916, -16.262], [0.795, 7.874, -16.273], [0.805, 1.266, -16.266], [2.936, 5.425, -16.244], [-1.256, 10.247, -16.207], [-4.259, 9.627, -16.226], [-5.473, 8.414, -16.248], [-0.439, 6.64, -16.224], [-5.063, 6.609, -16.208], [-4.238, 3.089, -16.181], [-1.286, 3.681, -16.181], [-6.334, 5.435, -16.177], [-3.384, 6.021, -16.202], [-8.018, 6.027, -16.194], [-2.964, 4.26, -16.155], [1.657, 4.277, -16.197], [-4.675, 11.411, -16.134], [-0.018, 4.854, -16.127], [2.495, 7.292, -16.116], [-2.547, 9.024, -16.057], [-7.188, 9.021, -16.036], [-4.159, 12.636, -13.92], [-0.304, 6.355, -13.883], [-4.825, 6.778, -13.861], [2.456, 7.363, -13.761], [-2.435, 8.406, -13.736], [-7.146, 8.528, -13.661], [-2.354, 3.064, -11.971], [-4.517, 4.965, -11.708], [-0.201, 4.87, -11.504], [-4.509, 11.558, -11.369], [-2.194, 10.0, -11.401], [2.325, 3.636, -11.404], [2.24, 8.23, -9.393], [-6.885, 8.273, -9.291], [-4.596, 6.551, -9.338], [-2.298, 8.218, -9.226], [-0.032, 6.535, -9.2], [0.005, 0.211, -9.175], [-4.634, 4.946, -6.987], [-4.631, 11.536, -6.964], [-0.007, 4.87, -6.928], [-2.322, 9.881, -6.925], [-6.916, 9.853, -6.938], [-2.354, 3.245, -7.004], [-2.32, 8.201, -4.639], [-6.959, 8.201, -4.639], [-2.32, 1.64, -4.639], [-4.639, 6.561, -4.639], [-9.278, 6.561, -4.639], [0.0, 6.561, -4.639], [-4.639, 4.92, -2.32], [-4.639, 11.481, -2.32], [0.0, 4.92, -2.32], [-2.32, 9.841, -2.32], [-6.959, 9.841, -2.32], [-2.32, 3.28, -2.32], [-2.32, 8.201, 0.0], [-6.959, 8.201, 0.0], [-2.32, 1.64, 0.0], [-4.639, 6.561, 0.0], [-9.278, 6.561, 0.0], [0.0, 6.561, 0.0], [-4.639, 4.92, 2.32], [-4.639, 11.481, 2.32], [0.0, 4.92, 2.32], [-2.32, 9.841, 2.32], [-6.959, 9.841, 2.32], [-2.32, 3.28, 2.32], [-2.32, 8.201, 4.639], [-6.959, 8.201, 4.639], [-2.32, 1.64, 4.639], [-4.639, 6.561, 4.639], [-9.278, 6.561, 4.639], [0.0, 6.561, 4.639], [-4.64, 4.86, 6.953], [-4.63, 11.483, 6.926], [-0.038, 4.994, 6.986], [-2.32, 9.824, 6.954], [-7.011, 9.933, 6.891], [-2.282, 3.233, 7.063], [0.021, 0.372, 8.844], [-2.472, 8.171, 9.205], [-4.832, 6.521, 9.215], [-0.044, 6.658, 9.336], [-6.932, 8.413, 9.244], [-2.308, 1.73, 9.543], [0.207, 4.834, 11.514], [-3.468, 11.962, 11.67], [-3.399, 8.732, 11.941], [-4.335, 5.851, 11.976], [-0.78, 2.031, 12.138], [-6.984, 9.379, 12.112], [-0.62, 8.718, 12.54], [-6.215, 4.814, 13.772], [-8.296, 7.111, 13.804], [-5.393, 7.754, 13.857], [-4.531, 10.696, 13.861], [-0.332, 6.064, 13.889], [-0.795, 1.236, 15.066], [4.237, 6.007, 15.145], [0.501, 2.41, 15.166], [-1.6, 4.779, 15.139], [3.016, 4.786, 15.155], [0.079, 4.201, 15.17], [1.343, 5.405, 15.166], [0.976, 7.194, 15.167], [-1.137, 9.572, 15.174], [-4.496, 4.199, 15.184], [-4.892, 5.943, 15.182], [-1.995, 6.569, 15.214], [-2.843, 10.102, 15.208], [-3.665, 7.148, 15.207], [-7.113, 8.419, 15.189], [-2.444, 1.828, 15.197], [-4.089, 8.91, 15.174], [-5.857, 9.569, 15.2], [-0.727, 7.784, 15.221], [-2.841, 3.584, 15.238], [-3.297, 11.925, 15.261], [-6.635, 6.556, 15.293], [1.761, 3.597, 16.73], [-1.172, 2.945, 16.731], [2.626, 6.56, 16.745], [0.541, 8.961, 16.742], [-2.433, 8.353, 16.726], [-8.348, 7.166, 16.771], [-3.275, 5.394, 16.762], [-6.228, 4.769, 16.791], [-4.55, 10.744, 16.795], [-0.319, 5.949, 16.794], [-5.34, 7.725, 16.79], [-4.551, 4.166, 18.325], [-0.74, 7.729, 18.326], [-1.583, 4.753, 18.329], [-6.65, 6.556, 18.325], [-2.863, 10.144, 18.327], [-3.703, 7.142, 18.322], [0.516, 2.361, 18.309], [-4.965, 12.496, 18.319], [-5.802, 9.533, 18.329], [-2.428, 1.777, 18.318], [1.359, 5.352, 18.316], [-3.272, 5.362, 18.967], [0.524, 8.942, 18.958], [-0.324, 5.96, 18.98], [-5.385, 7.748, 18.988], [-6.225, 4.765, 18.988], [-2.427, 8.349, 18.963], [1.783, 3.57, 18.958], [-8.338, 7.15, 18.977], [-4.546, 10.727, 18.985], [-1.165, 2.977, 18.95], [2.63, 6.554, 18.957], [-4.545, 4.152, 20.546], [-0.754, 7.737, 20.543], [-1.594, 4.747, 20.549], [-6.657, 6.541, 20.557], [-2.854, 10.108, 20.551], [-3.699, 7.142, 20.549], [0.512, 2.366, 20.539], [-4.978, 12.506, 20.552], [-5.816, 9.519, 20.548], [-2.439, 1.772, 20.536], [1.361, 5.342, 20.545], [-4.968, 5.926, 22.089], [-1.172, 9.505, 22.094], [-2.013, 6.522, 22.09], [-7.078, 8.312, 22.09], [-3.282, 11.891, 22.092], [-4.123, 8.91, 22.095], [0.094, 4.136, 22.088], [-0.75, 1.156, 22.088], [3.046, 4.731, 22.091], [-2.858, 3.541, 22.087], [0.94, 7.121, 22.087], [-3.284, 5.34, 22.083], [0.514, 8.918, 22.083], [-0.329, 5.934, 22.082], [-5.39, 7.722, 22.092], [-6.238, 4.74, 22.092], [-2.44, 8.317, 22.092], [1.775, 3.547, 22.087], [-8.348, 7.126, 22.089], [-4.551, 10.704, 22.091], [-1.176, 2.951, 22.083], [2.618, 6.533, 22.084], [-4.547, 4.155, 23.641], [-0.75, 7.736, 23.642], [-1.594, 4.752, 23.642], [-6.656, 6.542, 23.647], [-2.861, 10.12, 23.642], [-3.706, 7.138, 23.645], [0.51, 2.365, 23.642], [-4.975, 12.505, 23.646], [-5.813, 9.521, 23.643], [-2.437, 1.768, 23.64], [1.358, 5.348, 23.641], [-3.273, 5.368, 25.198], [0.52, 8.947, 25.199], [-0.324, 5.966, 25.197], [-5.383, 7.753, 25.201], [-6.226, 4.773, 25.2], [-2.432, 8.349, 25.202], [1.787, 3.579, 25.198], [-8.335, 7.156, 25.197], [-4.539, 10.738, 25.2], [-1.166, 2.984, 25.198], [2.631, 6.562, 25.2], [-4.548, 4.159, 25.861], [-0.751, 7.739, 25.861], [-1.594, 4.757, 25.859], [-6.656, 6.544, 25.866], [-2.858, 10.125, 25.862], [-3.704, 7.141, 25.863], [0.512, 2.372, 25.863], [-4.968, 12.512, 25.861], [-5.812, 9.53, 25.861], [-2.438, 1.777, 25.862], [1.358, 5.353, 25.864], [-3.275, 5.381, 27.419], [0.52, 8.951, 27.418], [-0.32, 5.975, 27.419], [-5.381, 7.754, 27.424], [-6.23, 4.78, 27.417], [-2.432, 8.359, 27.423], [1.784, 3.596, 27.419], [-8.34, 7.166, 27.421], [-4.539, 10.744, 27.423], [-1.166, 2.987, 27.416], [2.632, 6.57, 27.422], [-4.964, 5.988, 28.975], [-1.168, 9.566, 28.972], [-2.011, 6.584, 28.969], [-7.072, 8.373, 28.967], [-3.276, 11.95, 28.98], [-4.121, 8.969, 28.973], [0.098, 4.198, 28.968], [-0.744, 1.217, 28.972], [3.05, 4.792, 28.97], [-2.854, 3.601, 28.97], [0.943, 7.18, 28.972], [-4.538, 4.192, 28.975], [-0.742, 7.77, 28.976], [-1.585, 4.787, 28.974], [-6.647, 6.576, 28.983], [-2.853, 10.156, 28.981], [-3.694, 7.174, 28.981], [0.523, 2.403, 28.978], [-4.958, 12.539, 28.982], [-5.803, 9.56, 28.979], [-2.43, 1.805, 28.979], [1.367, 5.385, 28.983], [-3.27, 5.374, 30.513], [0.518, 8.952, 30.513], [-0.323, 5.973, 30.515], [-5.382, 7.764, 30.52], [-6.224, 4.768, 30.516], [-2.429, 8.353, 30.523], [1.79, 3.586, 30.516], [-8.336, 7.164, 30.519], [-4.54, 10.739, 30.524], [-1.162, 2.984, 30.507], [2.633, 6.562, 30.524], [-4.551, 4.164, 32.09], [-0.753, 7.744, 32.1], [-1.59, 4.756, 32.087], [-6.659, 6.549, 32.107], [-2.864, 10.13, 32.117], [-3.702, 7.148, 32.096], [0.516, 2.371, 32.099], [-4.97, 12.513, 32.107], [-5.811, 9.531, 32.104], [-2.435, 1.776, 32.102], [1.359, 5.364, 32.104]]}}], "notes_on_the_results": {"notes": ["the search could add or remove atoms at the chemical potentials given, as if from a reservoir, and the interface energy includes what that gained; had the two crystals been their only source, with pure elements left over, the same cells would give 2.21 J/m², or less if those elements reacted in turn", "the calculated gap is 0.2 to 0.4 eV narrower than the measured one"]}, "run_times": ["structure search with the learned potential PET-MAD, 2 runs (227 to 298 atoms): 2,094 to 2,623 s each on 16 vCPUs (AMD EPYC).", "r²SCAN relaxation in our DFT code (227 atoms): 1,021 s on 16 vCPUs (Intel Xeon).", "r²SCAN single point in our DFT code (227 atoms): 824 s on 60 vCPUs (Intel Xeon).", "r²SCAN relaxation in our DFT code (298 atoms): 422 s on 60 vCPUs (AMD EPYC).", "r²SCAN single point in our DFT code (298 atoms): 249 s on 60 vCPUs (AMD EPYC)."]}